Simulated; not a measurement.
{"formula": "Ta2NbTe2Se4", "space_group": "P3m1", "property": "band gap", "method": {"name": "HSE06, without phonons or spin–orbit coupling", "program": "dft", "known_error": "In our tests HSE06 left no gap in two magnets that are measured to have one of about 1 eV or more."}, "notes": ["The calculation keeps the crystal's symmetry, so it could miss a gap that needs orbitals or charges to order, or atoms to pair.", "Spin–orbit coupling, which is left out, can open a gap in a partly filled 4d or 5d shell.", "An atomic sphere holds only a third to three quarters of a 4d or 5d ion's spin.", "The remaining notes are on the crystal's structure and ground state.", "r²SCAN+rVV10 can give a metal moments that are too large, or that the real one lacks, and can choose the wrong order."], "caution": "The crystal's structure or ground state is in some doubt; see the notes after the results.", "values": {"band_gap_eV": 0.0, "sizes_of_the_largest_moments_within_atomic_spheres_μB": {"Nb": 0.62, "Ta": 0.51}}, "structure": {"cell": {"a": 3.519, "c": 20.756}, "sites": [["Ta", "1a", 0, 0, 0], ["Ta", "1b", "1/3", "2/3", 0.3113], ["Nb", "1a", 0, 0, 0.6412], ["Te", "1b", "1/3", "2/3", 0.5499], ["Te", "1b", "1/3", "2/3", 0.7327], ["Se", "1a", 0, 0, 0.2321], ["Se", "1a", 0, 0, 0.3907], ["Se", "1b", "1/3", "2/3", 0.0793], ["Se", "1b", "1/3", "2/3", 0.9206]], "relaxed_in": "r²SCAN+rVV10", "starting_structure": "a calculated one from the Alexandria database"}, "ground_state": {"method": "r²SCAN+rVV10", "program": "dft", "energy_above_hull_meV_per_atom": 37, "band_gap_eV": 0.0, "band_gap_with_spin_orbit_eV": 0.0, "magnetic_order": "antiferromagnetic", "kind_of_order_is_decided_in_this_method": false}, "notes_on_the_results": {"notes": ["The remaining notes are on the crystal's structure and ground state.", "The magnetic order is undecided, since the lowest states are too close to rank with confidence."]}, "run_times": {"this_property": ["HSE06 single point with band energies, 2 runs (18 atoms, 64 k-points, bands at 8 k-points, spin-polarised): 3.1 to 3.5 min each on 32 vCPUs (AMD EPYC).", "PBEsol+U single point, 6 runs (18 atoms, 16 k-points, spin-polarised): 12 to 29 s each on 4 vCPUs (AMD EPYC), summing to 2.2 min.", "PBEsol+U search for the lowest filling of the orbitals (18 atoms, 16 k-points, spin-polarised, light settings): 63 s on 4 vCPUs (AMD EPYC).", "Together these used 3.8 vCPU-hours."]}}